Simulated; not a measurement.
{"formula": "CuInZrSe3", "space_group": "P2_1/m", "property": "relaxed structure and formation energy", "method": {"name": "r²SCAN", "program": "dft", "known_error": "On compounds other than oxides and halides in our tests, it missed measured formation enthalpies by 0.06 eV per atom and volumes by 1.6% on average. Its competing phases and elements may have used any of our builds. Put on one zero, their energies agreed within 0.13 meV per atom in nine of ten, but about one magnetic run in fifty ended in another state."}, "notes": ["A learned potential took the relaxation's first steps, and DFT finished it. No distortion of lower symmetry was looked for, except any that an order of spins or orbitals brings, so the crystal may be unstable against one.", "The hull is built from a list of measured and predicted phases of these elements, in the same method. Most of those were relaxed by a learned potential and then loosely by DFT, which in a few left the potential's cell as it was.", "In our tests the cohesive energies of 22 transition metals missed by 0.4 eV per atom on average, and a compound carries its elements' errors in proportion.", "A label such as Se1 counts that element's sites, in the structure's order.", "Our list of phases has no other structure of this formula, so none was compared.", "r²SCAN puts Cu's and Ag's filled d levels too high, so such a compound's gap is typically 0.6 to 1.1 eV too narrow, and can close."], "caution": "Some of these results are doubtful; see the notes after them.", "values": {"formation_energy_eV_per_atom": -0.955, "energy_above_hull_meV_per_atom": 61, "cohesive_energy_eV_per_atom": 4.22, "band_gap_eV": 0.35, "gap_is_direct": false, "least_direct_gap_eV": 0.41, "density_g_per_cm3": 5.72, "volume_Å3_per_atom": 24.51, "magnetic_order": "none", "dimensions_of_bonding": 3, "is_polar": false, "nearest_neighbours_Å": {"Cu–Se": 2.43, "Zr–Se": 2.63, "In–Se": 3.23}, "neighbours": {"Cu": "4 Se (1 at 2.43, 2 at 2.47 and 1 at 2.51 Å), 2 Cu at 2.71 Å and 2 Zr at 3.09 Å [CuSe₄ tetrahedron, angles 103 to 114°]", "In": "7 Se at 3.23 to 3.35 Å", "Zr": "6 Se at 2.63 to 2.79 Å and 2 Cu at 3.09 Å [ZrSe₆ octahedron, angles 83 to 99°]", "Se1": "1 Cu at 2.43 Å, 2 Zr at 2.70 Å and 3 In (2 at 3.31 and 1 at 3.35 Å)", "Se2": "3 Zr (2 at 2.73 and 1 at 2.79 Å) and 2 In at 3.23 Å", "Se3": "3 Cu (2 at 2.47 and 1 at 2.51 Å), 1 Zr at 2.63 Å and 2 In at 3.25 Å"}, "shortest_distances_of_other_pairs_Å": {"Cu–In": 3.81, "In–In": 3.86, "Zr–Zr": 3.86}, "lowest_mixture_of_other_formulas": [{"formula": "ZrSe2", "space_group": "P-3m1", "share_of_atoms": 0.5, "formation_energy_eV_per_atom": -1.577, "structure_is_from": "the Materials Project"}, {"formula": "InSe", "space_group": "P6_3/mmc", "share_of_atoms": 0.333, "formation_energy_eV_per_atom": -0.682, "structure_is_from": "the Materials Project"}, {"formula": "Cu", "share_of_atoms": 0.167}], "energy_above_that_mixture_meV_per_atom": 61}, "structure": {"cell": {"a": 8.733, "b": 3.86, "c": 9.292, "beta": 110.12}, "sites": [["Cu", "2e", 0.0817, 0.25, 0.0988], ["In", "2e", 0.2167, 0.25, 0.7503], ["Zr", "2e", 0.6877, 0.25, 0.6658], ["Se", "2e", 0.1108, 0.25, 0.3681], ["Se", "2e", 0.5385, 0.25, 0.3473], ["Se", "2e", 0.7786, 0.25, 0.9663]], "relaxed_in": "r²SCAN", "before_relaxation": {"source": "a calculated one from the Alexandria database", "space_group": "P2_1/m", "cell": {"a": 8.784, "b": 3.87, "c": 9.386, "beta": 110.43}, "sites": [["Cu", "2e", 0.0827, 0.25, 0.1001], ["In", "2e", 0.2158, 0.25, 0.7499], ["Zr", "2e", 0.6876, 0.25, 0.6664], ["Se", "2e", 0.1102, 0.25, 0.3686], ["Se", "2e", 0.5395, 0.25, 0.3484], ["Se", "2e", 0.7769, 0.25, 0.9667]]}}, "notes_on_the_results": {"notes": ["With a gap as narrow as this crystal's, r²SCAN can put the wrong valley lowest, as it does in Ge.", "Through its 4 Se, Cu shares edges with 2 Cu, 3 In and 2 Zr, and corners with 2 Cu (Cu–Se–Cu 103°), 3 In and 1 Zr. Through its 7 Se, In shares faces with 2 In, edges with 3 Cu, 2 In and 4 Zr, and corners with 3 Cu and 6 Zr. Through its 6 Se, Zr shares edges with 2 Cu, 4 In and 4 Zr, and corners with 1 Cu and 6 In.", "The formation energy is relative to fcc Cu, tetragonal In, ω-Zr (lower in r²SCAN than its usual form) and trigonal Se.", "No moments survive from a start with parallel spins.", "The band gap is indirect, from the zone-boundary point k = (0.5, 0, −0.5) to the zone-boundary point k = (0.5, 0, 0). The least direct gap lies at the zone-boundary point k = (0.5, 0, −0.5). Here k is in the reciprocal axes of the conventional cell."]}, "run_times": {"relaxation_and_ground_state": ["The learned potential PET-MAD, first guess at the structure, which DFT may not use (12 atoms): 11 s on 4 vCPUs (AMD EPYC).", "r²SCAN single point (12 atoms, 36 k-points, spin-polarised): 19 s on 4 vCPUs (AMD EPYC).", "r²SCAN single point (12 atoms, 192 k-points): 13 s on 16 vCPUs (AMD EPYC).", "r²SCAN relaxation, 2 runs (12 atoms): 13 s (120 k-points, 2 steps) and 17 s (72 k-points, 8 steps) on 16 vCPUs (AMD EPYC).", "r²SCAN single point with band energies (12 atoms, 72 k-points, bands at 142 k-points): 18 s on 16 vCPUs (AMD EPYC).", "r²SCAN single point with band energies, 2 runs (12 atoms, 72 k-points): 15 s (bands at 11 k-points) and 22 s (bands at 22 k-points) on 4 vCPUs (AMD EPYC).", "Together these used 21 vCPU-minutes."]}}